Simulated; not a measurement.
{"series": "Reduction of M(IV) with 3 × ammonia, at a net charge of +4, to M(III), with no proton", "what_changes": "the element M", "about": "These values are gathered from the members' own records, and the series may have further members that aren't given here. A pair of members is compared in the methods that have both. The methods disagree on it if two put it in opposite orders, each by more than any stated margin, and it's otherwise too close to tell if one is within that margin. Signs are counted likewise. A percentage is null where the mean size is within the margin. Agreement between methods doesn't show that they're right.", "quantities": [{"quantity": "standard potential against the hydrogen electrode, in V, with 12 outer waters", "methods_and_checks": ["Single points in def2-TZVPD and SMD water, with any CCSD(T) in a local approximation (DLPNO) and near its basis limit, on B3LYP-D4's structures and vibrations of the lowest forms that a learned potential proposed, at 25 °C. Any CCSD(T) has ωB97M-V's outer waters. All methods share their arrangements, which scatter by about 6 kJ/mol a solute, so small differences between members may be chance. Against 76 potentials that were measured, or follow from measured constants, ωB97M-V's values with 12 outer waters were 0.20 V off on average (34% of their mean size), with a mean error of +0.12. The other methods' average misses were: PBE0-D3(BJ) 0.19, r²SCAN-D4 0.31, CCSD(T) 0.08 (on 12). Between like-charged cases that differ only in the ion or the ligand, the 104 changes were off by 35% of their measured mean size, and 96% of the 83 of 0.2 V or more had the right sign. Within one oxidation state, the 46 changes were off by 14% of their measured mean size, and 100% of the 35 of 0.2 V or more had the right sign. The check of ωB97M-V, whose marks were 0.3 V, 50% and 85%, was passed."], "members": [{"member": "Ru", "note": "[Ru(NH₃)₃(H₂O)₄]⁴⁺ + e⁻ ⇌ [Ru(NH₃)₃(H₂O)₃]³⁺ + H₂O.", "ωB97M-V": 2.25, "PBE0-D3(BJ)": 2.32, "r²SCAN-D4": 1.82}, {"member": "Ir", "note": "[Ir(NH₃)₃(H₂O)₃]⁴⁺ + e⁻ ⇌ [Ir(NH₃)₃(H₂O)₃]³⁺. Its record lists a doubt.", "ωB97M-V": 2.41, "PBE0-D3(BJ)": 2.14, "r²SCAN-D4": 1.77}], "agreement": {"margin": 0.05, "all methods": {"on_each_member's_sign": {"agree": 2, "disagree": 0}, "on_each_pair's_order": {"agree": 0, "disagree": 1}}, "PBE0-D3(BJ) against ωB97M-V": {"on_each_member's_sign": {"agree": 2, "disagree": 0}, "on_each_pair's_order": {"agree": 0, "disagree": 1}, "mean_difference": -0.1, "mean_absolute_difference_as_percent_of_the_mean_size": 7.3, "mean_absolute_difference_in_changes_between_members_as_percent_of_their_mean_size": 212.5}, "r²SCAN-D4 against ωB97M-V": {"on_each_member's_sign": {"agree": 2, "disagree": 0}, "on_each_pair's_order": {"agree": 0, "disagree": 0, "too_close_to_tell": 1}, "mean_difference": -0.535, "mean_absolute_difference_as_percent_of_the_mean_size": 23.0, "mean_absolute_difference_in_changes_between_members_as_percent_of_their_mean_size": 131.2}}}, {"quantity": "standard potential against the hydrogen electrode, in V, with no outer waters", "methods_and_checks": ["Single points in def2-TZVPD and SMD water, with any CCSD(T) in a local approximation (DLPNO) and near its basis limit, on B3LYP-D4's structures and vibrations of the lowest forms that a learned potential proposed, at 25 °C. Each species' form was chosen by ωB97M-V, allowing for outer waters, and so needn't be its lowest without them, or in another method. Against 76 potentials that were measured, or follow from measured constants, ωB97M-V's values with no outer waters were 0.47 V off on average (83% of their mean size), with a mean error of +0.43. The other methods' average misses were: PBE0-D3(BJ) 0.36, r²SCAN-D4 0.27, LC-ωPBE-D3(BJ) 0.44, CCSD(T) 0.29 (on 12). Between like-charged cases that differ only in the ion or the ligand, the 104 changes were off by 29% of their measured mean size, and 99% of the 83 of 0.2 V or more had the right sign. Within one oxidation state, the 46 changes were off by 18% of their measured mean size, and 100% of the 35 of 0.2 V or more had the right sign. The check of ωB97M-V, whose marks were 0.3 V, 50% and 85%, was missed."], "members": [{"member": "Ru", "note": "[Ru(NH₃)₃(H₂O)₄]⁴⁺ + e⁻ ⇌ [Ru(NH₃)₃(H₂O)₃]³⁺ + H₂O.", "ωB97M-V": 3.2, "PBE0-D3(BJ)": 3.03, "r²SCAN-D4": 2.64, "LC-ωPBE-D3(BJ)": 3.23}, {"member": "Ir", "note": "[Ir(NH₃)₃(H₂O)₃]⁴⁺ + e⁻ ⇌ [Ir(NH₃)₃(H₂O)₃]³⁺. Its record lists a doubt.", "ωB97M-V": 3.26, "PBE0-D3(BJ)": 2.93, "r²SCAN-D4": 2.66, "LC-ωPBE-D3(BJ)": 2.96}], "agreement": {"margin": 0.05, "all methods": {"on_each_member's_sign": {"agree": 2, "disagree": 0}, "on_each_pair's_order": {"agree": 0, "disagree": 1}}, "PBE0-D3(BJ) against ωB97M-V": {"on_each_member's_sign": {"agree": 2, "disagree": 0}, "on_each_pair's_order": {"agree": 0, "disagree": 1}, "mean_difference": -0.25, "mean_absolute_difference_as_percent_of_the_mean_size": 7.7, "mean_absolute_difference_in_changes_between_members_as_percent_of_their_mean_size": 266.7}, "r²SCAN-D4 against ωB97M-V": {"on_each_member's_sign": {"agree": 2, "disagree": 0}, "on_each_pair's_order": {"agree": 0, "disagree": 0, "too_close_to_tell": 1}, "mean_difference": -0.58, "mean_absolute_difference_as_percent_of_the_mean_size": 18.0, "mean_absolute_difference_in_changes_between_members_as_percent_of_their_mean_size": 66.7}, "LC-ωPBE-D3(BJ) against ωB97M-V": {"on_each_member's_sign": {"agree": 2, "disagree": 0}, "on_each_pair's_order": {"agree": 0, "disagree": 1}, "mean_difference": -0.135, "mean_absolute_difference_as_percent_of_the_mean_size": 5.1, "mean_absolute_difference_in_changes_between_members_as_percent_of_their_mean_size": 550.0}}}]}